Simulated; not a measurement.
{"formula": "Tl2GeBr4", "space_group": "C2/m", "property": "effective masses", "method": {"name": "r²SCAN+rVV10 without spin–orbit coupling or phonons, as the bare bands' conductivity masses, averaged over each edge's carriers at 300 K", "program": "The DFT code and BoltzTraP2 26.3.1", "known_error": "In our tests against HSE06 with spin–orbit coupling, r²SCAN's mean masses were 8% off for the electrons of 12 semiconductors and 13% off for the holes of nine, which were mostly too light."}, "notes": ["A carrier's mass is the harmonic mean over directions.", "The distance to the next band is the least at one k-point, among the states within 0.1 eV of the edge.", "Spin–orbit coupling on its heavy atoms can change the masses markedly.", "Coordinates of k are in the reciprocal axes of the conventional cell.", "The remaining notes are on the crystal's structure and ground state.", "Without spin–orbit coupling, the gap in r²SCAN+rVV10 of a halide of Tl or Pb is typically about 10% too narrow."], "structure": {"cell": {"a": 12.936, "b": 4.197, "c": 8.931, "beta": 116.94}, "sites": [["Tl", "4i", 0.3485, 0, 0.331], ["Ge", "2a", 0, 0, 0], ["Br", "4i", 0.0657, 0, 0.3431], ["Br", "4i", 0.3419, 0, 0.9441]], "relaxed_in": "r²SCAN+rVV10", "starting_structure": "a calculated one from the Alexandria database"}, "values": {"electron_mass_mₑ": 0.3, "electron_masses_by_direction_mₑ": {"along b": 0.21, "at 4° from the normal to the bc plane": 0.29, "at 4° from c": 0.61}, "electron_density_of_states_mass_mₑ": 0.32, "effective_density_of_conduction_states_at_300_K_per_cm3": 4.5e+18, "conduction_bottom_at": "zone-boundary point k = (1, 0, −0.5)", "distance_to_the_next_conduction_band_eV": 1.04, "hole_mass_mₑ": 0.51, "hole_masses_by_direction_mₑ": {"at 16° from the normal to the ab plane": 0.36, "along b": 0.51, "at 16° from a": 0.86}, "hole_density_of_states_mass_mₑ": 0.75, "effective_density_of_valence_states_at_300_K_per_cm3": 1.6e+19, "valence_top_at": "zone-boundary point k = (1, 0, −0.5)", "distance_to_the_next_valence_band_eV": 1.02}, "ground_state": {"method": "r²SCAN+rVV10", "program": "dft", "energy_above_hull_meV_per_atom": 27, "magnetic_order": "none"}, "run_times": {"this_property": ["r²SCAN+rVV10 single point with band energies (7 atoms, 48 k-points, bands at 72 k-points): 14 s on 4 vCPUs (Intel Xeon).", "r²SCAN+rVV10 single point with band energies, 4 runs (7 atoms, 48 k-points): from 10 s (bands at 259 k-points) to 16 s (bands at 266 k-points) on 16 vCPUs (Intel Xeon), summing to 48 s.", "BoltzTraP2, band interpolation and Boltzmann transport (7 atoms, 2 bands, 565 irreducible k-points): 6 s on 4 vCPUs (AMD EPYC).", "Together these used 14 vCPU-minutes."]}}